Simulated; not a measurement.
{"formula": "BaWO4", "space_group": "I4_1/amd", "property": "band gap", "method": {"name": "HSE06, without phonons or spin–orbit coupling, but for the values that name the coupling", "program": "our DFT code"}, "notes": ["The change that spin–orbit coupling makes to the gap is from HSE06 made self-consistent with it.", "Coordinates of k are in the reciprocal axes of the conventional cell."], "values": {"band_gap_eV": 6.09, "gap_type": "indirect, but nearly direct", "valence_top_at": "zone-boundary point k = (0.5, 0, 0.5)", "conduction_bottom_at": "Γ", "least_direct_gap_eV": 6.12, "least_direct_gap_at": "Γ", "band_gap_with_spin_orbit_eV": 6.09, "gap_type_with_spin_orbit": "indirect", "least_direct_gap_with_spin_orbit_eV": 6.12}, "structure": {"origin_choice": 2, "cell": {"a": 8.028, "c": 7.179}, "sites": [["Ba", "4a", 0, 0.75, 0.125], ["W", "4b", 0, 0.25, 0.375], ["O", "16h", 0, 0.0748, 0.2231]], "relaxed_in": "r²SCAN", "starting_structure": "a calculated one from the Materials Project"}, "ground_state": {"method": "r²SCAN", "program": "our DFT code", "energy_above_hull_meV_per_atom": 42, "band_gap_eV": 5.02, "band_gap_with_spin_orbit_eV": 5.01, "magnetic_order": "none"}, "repeats": [{"of": "relaxation and ground state", "report": ["VASP relaxed BaWO₄ again in r²SCAN, from our DFT code's structure but with its own starting spins, with VASP's own PAW files and energies of the elements. Our DFT code's values are in brackets.", "It has space group I4_1/amd, with a = 8.032 Å (8.028 Å), c = 7.182 Å (7.179 Å), and no atom shifted by more than 0.002 Å within the cell.", "Formation energy: −2.835 eV per atom (−2.834).", "Volume: 19.31 Å³ per atom (19.28).", "Gap in HSE06: 6.07 eV (6.09).", "Gap in r²SCAN: 5.00 eV (5.02).", "For the gap, VASP ran HSE06 on a coarse k-mesh. Its gap is corrected by the change in our DFT code's from that mesh to the ground state's, which is under 0.01 eV."], "run_times": {"this_calculation": ["The learned potential PET-OMat, finite-difference Hessian to precondition DFT's relaxation (12 atoms): 8 s on 4 vCPUs (Intel Xeon).", "Our DFT code, HSE06 single point with band energies (12 atoms, 16 k-points, bands at 2 k-points): 12 s on 16 vCPUs (AMD EPYC)."]}}], "notes_on_the_results": {"notes": ["The remaining notes are on the crystal's structure and ground state.", "The crystal lies 42 meV per atom above another structure of this formula, one from the Materials Project in space group I4_1/a."], "on_the_method": {"known_error": "In our tests on 35 oxides of early transition metals to which it gave over 4 eV, HSE06's gap was always wider than the measured one, mostly an edge of absorption, by 1.0 eV on average."}}, "run_times": {"this_property": ["Our DFT code, HSE06 single point with band energies, 2 runs (12 atoms, 3×3×3 k-mesh): 13 s (bands at 1 k-point) and 17 s (bands at 4 k-points) on 16 vCPUs (AMD EPYC).", "Our DFT code, HSE06+SOC single point with band energies (12 atoms, 3×3×3 k-mesh, bands at 1 k-point): 88 s on 16 vCPUs (AMD EPYC).", "Together these used 31 vCPU-minutes."]}}